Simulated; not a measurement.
{"formula": "MgPdZn", "space_group": "Imma", "property": "orbital make-up of the electronic states", "method": {"name": "r²SCAN, with Löwdin's projections of the states", "program": "our DFT code", "known_error": "In our tests on 61 crystals, our DFT code and VASP agreed within 0.05 eV on a centre and 1 point on a share nine times in ten, but another choice of orbitals often changes a share by 10 to 60% of itself, and typically moves a centre by 0.1 eV, or by 0.3 for an early metal's d and 0.7 for a metal's p."}, "notes": ["Our DFT code projects the states on free atoms' orbitals, made orthogonal by Löwdin's method, and our own script averages over energy, so counts and shares are approximate.", "A shell's centre is the mean energy of the middle 80% of its filled states, over all its element's atoms, and its marks are the means around their 10% and 90% points. Its count includes its share of the bonds, so a formally empty shell has one too.", "In our tests against measurement (in arXiv:1505.05245 and arXiv:2007.11150), r²SCAN put the d states of Zn and Cd 1.6 to 3.2 eV too high.", "Energies are from the Fermi level, and states are counted down to −12 eV, or −17 for Zn 3d. A shell may have gaps between its marks, so its centre is a mean and needn't be a level. Weight in a distant band can pull a mark far out, and the centre too.", "Densities of states are of both spins, and are converged to about 5%, except beside narrow peaks and in dips. Those at the Fermi level are averaged over about 0.1 eV, so beside a steep edge they take in its tail."], "caution": "Some of these results are doubtful; see the notes after them.", "values": {"filled_shells": {"Pd 4d": {"electrons_per_atom": 9.6, "centre_eV": -3.31, "lower_mark_eV": -4.9, "upper_mark_eV": -2.0}, "Zn 3d": {"electrons_per_atom": 10.0, "centre_eV": -7.53, "lower_mark_eV": -8.0, "upper_mark_eV": -7.0}}, "states_at_the_fermi_level_per_eV_per_atom": 0.32, "mean_states_per_eV_per_atom_in_ranges_from_the_fermi_level": {"−1.5 to 0 eV": 0.32, "−0.3 to 0 eV": 0.31, "0 to 0.3 eV": 0.29, "0 to 1.5 eV": 0.29}, "shares_at_the_fermi_level_percent": {"Pd 4d": 16, "Zn 3d": 1, "the rest": 83}, "states_at_the_fermi_level_per_eV_per_atom_of_its_element": {"Pd 4d": 0.15, "Zn 3d": 0.008}}, "structure": {"cell": {"a": 4.97, "b": 5.517, "c": 7.051}, "sites": [["Mg", "4e", 0, 0.25, 0.6312], ["Pd", "4a", 0, 0, 0], ["Zn", "4c", 0.25, 0.25, 0.25]], "relaxed_in": "r²SCAN", "starting_structure": "a calculated one from the Alexandria database"}, "ground_state": {"method": "r²SCAN", "program": "our DFT code", "energy_above_hull_meV_per_atom": 11, "magnetic_order": "none"}, "notes_on_the_results": {"notes": ["Within 1.5 eV of the Fermi level the density of states, per eV and atom and averaged over about 0.1 eV, is highest (0.38) at +0.50 eV. Within 1.5 eV of the Fermi level it is lowest (0.18) at +1.25 eV.", "The rest of the states lies in shells that aren't named, such as most elements' outer s, or in no orbital, as between the atoms. At the Fermi level it is so large that the named shells are a poor description. Most metals' empty p shells aren't projected on, so their neighbours' counts and shares take in part of that weight."]}, "run_times": {"this_property": ["Our DFT code, r²SCAN single point with density of states (6 atoms, 9×9×9 k-mesh, 16×16×16 k-mesh for the density of states): 10 s on 16 vCPUs (AMD EPYC)."]}}